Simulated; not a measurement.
{"formula": "Ru2AlSi", "space_group": "Fm-3m", "property": "optical response and colour of a metal", "method": {"name": "r²SCAN", "program": "dft", "known_error": "In our tests on 21 metals, its reflectance near 633 nm missed the measured one by 4 percentage points in the median, but by 19 to 28 in copper, TiN and AuAl₂, and in an earlier test by 38 in VN."}, "notes": ["The spectrum is that of independent particles, without local fields or spin–orbit coupling. The free electrons' damping isn't calculated, but taken as 0.1 eV. The transitions between bands are smeared by 0.1 eV, and their lifetimes, which would smooth peaks and dips, are left out.", "A reflectance is a flat surface's at normal incidence, and the colour is that of its mirror reflection in daylight. They and ε are means over polarisations. The film is free-standing and has that mean ε, and the sunlight is AM1.5G. The sphere is far smaller than the wavelength, and a value for a range is a mean over photon energy. The dip is the lowest clear local minimum from 390 to 750 nm, and its place is only rough.", "The lowest plasmon is taken as the first energy at which ε₁ rises through zero with an ε₂ under 2, or under 5 if that zero is sharp. The strongest peak of energy loss can lie far higher."], "structure": {"cell": {"a": 5.869}, "sites": [["Ru", "8c", 0.25, 0.25, 0.25], ["Al", "4a", 0, 0, 0], ["Si", "4b", 0.5, 0.5, 0.5]], "relaxed_in": "r²SCAN", "starting_structure": "a calculated one from the Open Quantum Materials Database"}, "values": {"unscreened_plasma_energy_of_free_electrons_eV": 6.74, "lowest_plasmon_eV": 1.74, "interband_onset_eV": null, "width_of_clear_window_above_plasmon_eV": 0.0, "reflectance_percent": {"450 nm": 38, "550 nm": 31, "633 nm": 19, "650 nm": 17}, "permittivity_at_633_nm": {"ε1": 4.5, "ε2": 3.5}, "dip_in_reflectance": {"wavelength_nm": 680, "reflectance_percent": 15}, "interband_ε2": {"0.5 eV": 9.1, "0.75 eV": 2.6, "1 eV": 1.4, "1.25 eV": 0.94, "1.5 eV": 0.82, "2 eV": 3.1, "3 eV": 12, "5 eV": 6.9}, "colour_CIELAB": {"L*": 61, "a*": -8, "b*": -12, "C*": 14}, "sunlight_absorbed_by_an_opaque_piece_percent": 43, "daylight_through_a_10_nm_film_percent": 52, "absorption_of_a_small_sphere_in_water_um2_per_um3": {"400 to 700 nm": 10, "700 to 1350 nm": 17}, "mean_interband_ε2_from_800_to_2500_nm": 2.2}, "ground_state": {"method": "r²SCAN", "program": "dft", "energy_above_hull_meV_per_atom": 9, "magnetic_order": "none"}, "notes_on_the_results": {"notes": ["With the transitions between bands, the lowest plasmon lies at 1.74 eV, where the mean ε₁ rises through zero and ε₂, with the free electrons' part, is 2.4. With such a loss a zero counts only if its width is under a fifth of its energy, and this one's width is 0.20 eV, which depends on the assumed damping.", "Up to 8 eV, the mean ε₂ of the transitions between bands has local peaks of 15 at 3.2 eV and 15 at 4.0 eV. It is already over 1 at 0.3 eV, the lowest energy that is looked at, so no onset is given. But it falls under 1 higher up. Counting only energies below 5 eV, it stays there longest from 1.20 eV, and that stretch ends at 1.60 eV. It is over 1 at the plasmon, so no clear window, in which it would stay under 1, opens there.", "Between 0.5 and 5 eV, a small sphere of it in water absorbs with its most prominent peak at 1.61 eV, where its cross-section for each volume is 82 μm² per μm³ and ε is −3.4 + 2.1i. The sphere's plasmon needs ε₁ near −3.5 and a small ε₂.", "The remaining notes are on the crystal's structure and ground state.", "The crystal lies 9 meV per atom above another structure of this formula, one from OQMD in space group P4/mmm."]}, "run_times": {"this_property": ["r²SCAN single point with independent-particle optics (4 atoms, 11×11×11 k-mesh, 47 bands, k·p interpolation between the k-points): 19 s on 4 vCPUs (AMD EPYC)."]}}